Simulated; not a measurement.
{"formula": "TlAgNpS3", "space_group": "Cmcm", "property": "orbital make-up of the electronic states", "method": {"name": "r²SCAN, with Löwdin's projections of the states", "program": "our DFT code", "known_error": "In our tests on 61 crystals, our DFT code and VASP agreed within 0.05 eV on a centre and 1 point on a share nine times in ten, but another choice of orbitals often changes a share by 10 to 60% of itself, and typically moves a centre by 0.1 eV, or by 0.3 for an early metal's d and 0.7 for a metal's p."}, "notes": ["Our DFT code projects the states on free atoms' orbitals, made orthogonal by Löwdin's method, and our own script averages over energy, so counts and shares are approximate.", "A shell's centre is the mean energy of the middle 80% of its filled states, over all its element's atoms, and its marks are the means around their 10% and 90% points. Its count includes its share of the bonds, so a formally empty shell has one too.", "Energies are from the valence-band top, and states are counted down to −12 eV, or −17 for Tl 6s, Tl 6p, Np 6d and S 3p. A shell may have gaps between its marks, so its centre is a mean and needn't be a level. Weight in a distant band can pull a mark far out, and the centre too.", "In reality the 5f states of Np are much changed by spin–orbit coupling and by correlation, which are left out, so their figures are only a rough guide.", "The shares of the highest filled and the lowest empty state are means over any states that are degenerate with them. Those within 0.3 eV can differ, since a flatter band nearby can outweigh that state.", "The rest of the states lies in shells that aren't named, such as most elements' outer s, or in no orbital, as between the atoms. Most metals' empty p shells aren't projected on, so their neighbours' counts and shares take in part of that weight.", "The d shell of Np is wide enough to take in part of the neighbours' states, so its weight in the filled states can be too high.", "These states are calculated without spin–orbit coupling, which would split Tl 6p.", "The remaining notes are on the crystal's structure and ground state.", "A partly filled 5f shell has several states in r²SCAN, and a calculation can end in one that is up to 0.1 eV per atom above the lowest, with another gap and another ranking of the magnetic orders.", "The ground state's moments on neptunium are the spins alone, without the orbital moments that spin–orbit coupling brings. The real moments on neptunium, and their order, may be quite different, or they may vanish.", "r²SCAN puts the filled 5f levels of neptunium too high and the empty ones too low, so the real gap may be much wider than r²SCAN's.", "r²SCAN can choose the wrong magnetic order, or give one to a crystal that really has none."], "structure": {"cell": {"a": 4.086, "b": 13.885, "c": 10.577}, "sites": [["Tl", "4c", 0, 0.2718, 0.25], ["Ag", "4c", 0, 0.563, 0.25], ["Np", "4a", 0, 0, 0], ["S", "4c", 0, 0.9452, 0.25], ["S", "8f", 0, 0.3724, 0.5329]], "relaxed_in": "r²SCAN", "starting_structure": "a calculated one from the Open Quantum Materials Database"}, "values": {"filled_shells": {"Tl 6s": {"electrons_per_atom": 1.9, "centre_eV": -4.39, "lower_mark_eV": -5.8, "upper_mark_eV": -1.4}, "Tl 6p": {"electrons_per_atom": 0.9, "centre_eV": null, "lower_mark_eV": null, "upper_mark_eV": -1.0}, "Ag 4d": {"electrons_per_atom": 9.7, "centre_eV": -3.88, "lower_mark_eV": -4.7, "upper_mark_eV": -1.7}, "Np 6d": {"electrons_per_atom": 2.3, "centre_eV": null, "lower_mark_eV": null, "upper_mark_eV": -1.5}, "Np 5f": {"electrons_per_atom": 4.0, "centre_eV": -0.85, "lower_mark_eV": -2.0, "upper_mark_eV": -0.3}, "S 3p": {"electrons_per_atom": 4.6, "centre_eV": -2.39, "lower_mark_eV": -4.6, "upper_mark_eV": -0.8}}, "shares_within_0.3_eV_of_the_valence_band_top_percent": {"Np 5f": 47, "S 3p": 38, "Ag 4d": 8, "Tl 6s": 3, "Tl 6p": 2, "Np 6d": 1, "the rest": 2}, "shares_within_0.3_eV_of_the_conduction_band_bottom_percent": {"Np 5f": 82, "S 3p": 9, "Np 6d": 3, "Tl 6p": 1, "Ag 4d": 1, "the rest": 3}, "shares_of_the_highest_filled_state_percent": {"Np 5f": 44, "S 3p": 39, "Ag 4d": 8, "Tl 6s": 4, "Tl 6p": 2, "Np 6d": 1, "the rest": 2}, "shares_of_the_lowest_empty_state_percent": {"Np 5f": 85, "Np 6d": 6, "S 3p": 4, "Tl 6p": 2, "Ag 4d": 1, "the rest": 2}}, "ground_state": {"method": "r²SCAN", "program": "our DFT code", "energy_above_hull_meV_per_atom": 0, "magnetic_order": "antiferromagnetic"}, "notes_on_the_results": {"notes": ["Part of Tl 6p lies far down, among the s bands, which pull its lower mark down to −12.2 eV, and can pull its centre too, which comes out at −4.05 eV, so neither is given as a value.", "Part of Np 6d lies far down, among the s bands, which pull its lower mark down to −12.3 eV, and can pull its centre too, which comes out at −4.35 eV, so neither is given as a value."]}, "run_times": {"this_property": ["Our DFT code, r²SCAN single point with density of states (24 atoms, 60 k-points, 336-point k-mesh for the density of states, spin-polarised): 1.7 min on 16 vCPUs (AMD EPYC)."]}}